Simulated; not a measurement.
{"formula": "Y2FeAu", "space_group": "P4/mmm", "property": "orbital make-up of the electronic states", "method": {"name": "r²SCAN, with Löwdin's projections of the states", "program": "our DFT code", "known_error": "In our tests on 61 crystals, our DFT code and VASP agreed within 0.05 eV on a centre and 1 point on a share nine times in ten, but another choice of orbitals often changes a share by 10 to 60% of itself, and typically moves a centre by 0.1 eV, or by 0.3 for an early metal's d and 0.7 for a metal's p."}, "notes": ["Our DFT code projects the states on free atoms' orbitals, made orthogonal by Löwdin's method, and our own script averages over energy, so counts and shares are approximate.", "A shell's centre is the mean energy of the middle 80% of its filled states, over all its element's atoms, and its marks are the means around their 10% and 90% points. Its count includes its share of the bonds, so a formally empty shell has one too.", "Energies are from the Fermi level, and states are counted down to −12 eV, or −17 for Y 4d. A shell may have gaps between its marks, so its centre is a mean and needn't be a level. Weight in a distant band can pull a mark far out, and the centre too.", "Densities of states are of both spins, and are converged to about 5%, except beside narrow peaks and in dips. Those at the Fermi level are averaged over about 0.1 eV, so beside a steep edge they take in its tail.", "The rest of the states lies in shells that aren't named, such as most elements' outer s, or in no orbital, as between the atoms. Most metals' empty p shells aren't projected on, so their neighbours' counts and shares take in part of that weight.", "The d shell of Y is wide enough to take in part of the neighbours' states, so its weight in the filled states and at the Fermi level can be too high.", "These states are calculated without spin–orbit coupling, which would split Au 5d.", "The remaining notes are on the crystal's structure and ground state.", "r²SCAN puts the magnetic metals Cr, Fe and Co too low in energy beside many of their compounds, so one that has been made can seem unstable, most of all where that element is among its competing phases.", "r²SCAN can give a metal moments that are too large, or that the real one lacks, and can choose the wrong order."], "structure": {"cell": {"a": 3.491, "c": 7.244}, "sites": [["Y", "2g", 0, 0, 0.2438], ["Fe", "1c", 0.5, 0.5, 0], ["Au", "1d", 0.5, 0.5, 0.5]], "relaxed_in": "r²SCAN", "starting_structure": "a guess, made by putting other elements into a known structure and scaling its cell"}, "values": {"filled_shells": {"Y 4d": {"electrons_per_atom": 2.3, "centre_eV": -1.93, "lower_mark_eV": -5.1, "upper_mark_eV": -0.3}, "Fe 3d": {"electrons_per_atom": 6.7, "centre_eV": -2.16, "lower_mark_eV": -3.4, "upper_mark_eV": -0.4}, "Au 5d": {"electrons_per_atom": 9.6, "centre_eV": -5.09, "lower_mark_eV": -5.6, "upper_mark_eV": -4.2}}, "states_at_the_fermi_level_per_eV_per_atom": 0.8, "mean_states_per_eV_per_atom_in_ranges_from_the_fermi_level": {"−1.5 to 0 eV": 0.9, "−0.3 to 0 eV": 0.98, "0 to 0.3 eV": 0.77, "0 to 1.5 eV": 0.85}, "shares_at_the_fermi_level_percent": {"Fe 3d": 39, "Y 4d": 38, "Au 5d": 2, "the rest": 21}, "states_at_the_fermi_level_per_eV_per_atom_of_its_element": {"Y 4d": 0.61, "Fe 3d": 1.26, "Au 5d": 0.054}}, "ground_state": {"method": "r²SCAN", "program": "our DFT code", "energy_above_hull_meV_per_atom": 195, "magnetic_order": "antiferromagnetic"}, "notes_on_the_results": {"notes": ["Within 1.5 eV of the Fermi level the density of states, per eV and atom and averaged over about 0.1 eV, is highest (1.31) at +1.30 eV. It stays above half of that from +0.78 to +1.43 eV. Within 1.5 eV of the Fermi level it is lowest (0.42) at the lower end of that range."]}, "run_times": {"this_property": ["Our DFT code, r²SCAN single point with density of states (8 atoms, 300 k-points, 1,805-point k-mesh for the density of states, spin-polarised): 22 s on 16 vCPUs (AMD EPYC)."]}}